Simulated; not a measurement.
{"formula": "La3MnFeS7", "space_group": "P6_3", "property": "magnetic ordering temperature, exchange couplings and magnons", "method": {"name": "r²SCAN linear response, with a classical Monte Carlo", "program": "The DFT code and UppASD 6.0.2", "known_error": "On insulators it came within a fifth of the measured ordering temperature for 10 of 16 in our first test, but within a quarter for only 3 of 11 in a second, where it gave 0.5 to 5 times the measured one."}, "notes": ["The spins are turned slightly, with all the electrons free to relax, and the energy is mapped on E = −Σ J e·e over pairs of unit vectors, so a positive J favours parallel spins.", "The magnons are from linear spin-wave theory without anisotropy.", "The response is on a k-mesh of 45 points, with 252 empty bands and a smearing of 0.05 eV.", "The Curie–Weiss temperature is much rougher than an ordering temperature, and can have the wrong sign where couplings compete.", "A coupling's neighbours are the number of such pairs that an atom of its first site has, on average.", "With the same couplings, quantum spins S would have mean-field and Curie–Weiss temperatures (S + 1)/S times as large as these classical ones.", "For Cr, Mn, Fe and Ni, r²SCAN's couplings are about 1.1 to 1.7 times too strong (judging by Alaei et al., arXiv:2504.15764). Classical spins order too low, which partly hides that in the temperature.", "An element's sites are numbered as they come in the structure.", "The remaining notes are on the crystal's structure and ground state.", "r²SCAN can choose the wrong magnetic order, or give one to a crystal that really has none."], "caution": "Some of these results are doubtful; see the notes after them.", "structure": {"cell": {"a": 10.28, "c": 6}, "sites": [["La", "6c", 0.1396, 0.3755, 0], ["Mn", "2a", 0, 0, 0.2261], ["Fe", "2b", "1/3", "2/3", 0.5844], ["S", "2b", "1/3", "2/3", 0.2129], ["S", "6c", 0.0871, 0.2335, 0.4689], ["S", "6c", 0.1012, 0.5828, 0.7249]], "relaxed_in": "r²SCAN", "starting_structure": "a calculated one from the Materials Project"}, "values": {"neel_temperature_K": null, "mean_field_temperature_K": 420, "curie_weiss_temperature_K": -304, "model_keeps_the_order": true, "magnon_bandwidth_meV": 45, "fastest_magnon_speed_km_per_s": 12, "slowest_magnon_speed_km_per_s": 8.1, "mean_spins_with_what_they_induce_μB": {"Mn": 4.89, "Fe": 4.9}, "chief_couplings": [{"pair": "Mn–Mn", "distance_Å": 3.0, "neighbours": 2, "spins": "opposed", "J_meV": -54.0}, {"pair": "Mn–Fe", "distance_Å": 6.0, "neighbours": 3, "spins": "opposed", "J_meV": -2.5}, {"pair": "Mn–Fe", "distance_Å": 7.07, "neighbours": 3, "spins": "parallel", "J_meV": -1.2}, {"pair": "Fe–Fe", "distance_Å": 6.0, "neighbours": 2, "spins": "parallel", "J_meV": 3.3}, {"pair": "Fe–Fe", "distance_Å": 6.65, "neighbours": 6, "spins": "opposed", "J_meV": -4.8}]}, "ground_state": {"method": "r²SCAN", "program": "dft", "energy_above_hull_meV_per_atom": 0, "magnetic_order": "antiferromagnetic"}, "notes_on_the_results": {"notes": ["In this calculation it is an insulator. The moments on S1 (0.10 μB) and S3 (0.13 μB) count as induced, and not as spins.", "All of one atom's couplings add up to: Mn +111, Fe +39.9 meV. In such a sum each counts as positive where it favours this order. The model fades them out between 7 and 14 Å, and each sum is of the faded ones, though the chief couplings are given whole. In the model, parallel spins lie 77 meV per spin above this order, with the structure held.", "In the model this order is stable against every small turn, so no spiral, canting or other order lies lower.", "In a classical Monte Carlo (UppASD) it orders at 118 K, against 420 K in mean field. Many other orders have almost the same energy, and the order in which the simulated sample began may only be frozen in, so the Monte Carlo's figure is an upper bound.", "The remaining notes are on the crystal's structure and ground state.", "Without a U, the gap in r²SCAN of a compound with moments on an open d shell can be several times too narrow."]}, "run_times": {"this_property": ["r²SCAN single point (24 atoms, 45 k-points, spin-polarised, light settings): 16 s on 16 vCPUs (AMD EPYC).", "r²SCAN single point with exchange couplings (24 atoms, 45 k-points, spin-polarised): 5.6 min on 16 vCPUs (AMD EPYC).", "UppASD, classical Heisenberg Monte Carlo temperature scan with the model's ground state and spin waves (4 spins and 168 couplings per cell, supercells of some thousands of spins): 39 s on 16 vCPUs (AMD EPYC).", "Together these used 1.7 vCPU-hours."]}}